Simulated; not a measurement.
{"formula": "Er4Pt9Al24", "space_group": "P-1", "property": "orbital make-up of the electronic states", "method": {"name": "r²SCAN, with Löwdin's projections of the states", "program": "our DFT code", "known_error": "In our tests on 61 crystals, our DFT code and VASP agreed within 0.05 eV on a centre and 1 point on a share nine times in ten, but another choice of orbitals often changes a share by 10 to 60% of itself, and typically moves a centre by 0.1 eV, or by 0.3 for an early metal's d and 0.7 for a metal's p."}, "notes": ["Our DFT code projects the states on free atoms' orbitals, made orthogonal by Löwdin's method, and our own script averages over energy, so counts and shares are approximate.", "A shell's centre is the mean energy of the middle 80% of its filled states, over all its element's atoms, and its marks are the means around their 10% and 90% points. Its count includes its share of the bonds, so a formally empty shell has one too.", "Energies are from the Fermi level, and states are counted down to −12 eV, or −17 for Er 5d and Al 3p. A shell may have gaps between its marks, so its centre is a mean and needn't be a level. Weight in a distant band can pull a mark far out, and the centre too.", "Densities of states are of both spins, and are converged to about 5%, except beside narrow peaks and in dips. Those at the Fermi level are averaged over about 0.1 eV, so beside a steep edge they take in its tail.", "The rest of the states lies in shells that aren't named, such as most elements' outer s, or in no orbital, as between the atoms. Most metals' empty p shells aren't projected on, so their neighbours' counts and shares take in part of that weight.", "The d shell of Er is wide enough to take in part of the neighbours' states, so its weight in the filled states and at the Fermi level can be too high.", "These states are calculated without spin–orbit coupling, which would split Pt 5d.", "The remaining notes are on the crystal's structure and ground state.", "Er is calculated as trivalent, with its 4f electrons held in the core, so their moment and levels are left out. Its PAW file is pslibrary's, regenerated with an added f projector that was set by agreement with VASP.", "The ground state's values with spin–orbit coupling are our DFT code's without it, plus the changes that VASP finds in r²SCAN, since our DFT code can't add it with our PAW files that hold 4f electrons in the core."], "structure": {"cell": {"a": 7.473, "b": 7.475, "c": 13.064, "alpha": 79.07, "beta": 84.54, "gamma": 60.12}, "sites": [["Er", "2i", 0.0013, 0.7324, 0.8078], ["Er", "2i", 0.3319, 0.0624, 0.8077], ["Pt", "1a", 0, 0, 0], ["Pt", "2i", 0.0086, 0.1117, 0.6391], ["Pt", "2i", 0.3248, 0.454, 0.6379], ["Pt", "2i", 0.3282, 0.3283, 0.9999], ["Pt", "2i", 0.3332, 0.2044, 0.3609], ["Al", "2i", 0.0006, 0.352, 0.9447], ["Al", "2i", 0.0006, 0.1859, 0.441], ["Al", "2i", 0.0066, 0.5564, 0.3285], ["Al", "2i", 0.1306, 0.8081, 0.1844], ["Al", "2i", 0.3324, 0.6829, 0.9537], ["Al", "2i", 0.3334, 0.1468, 0.559], ["Al", "2i", 0.3323, 0.5209, 0.4388], ["Al", "2i", 0.3337, 0.9822, 0.0553], ["Al", "2i", 0.3345, 0.8829, 0.3287], ["Al", "2i", 0.336, 0.3979, 0.1831], ["Al", "2i", 0.3402, 0.7695, 0.6699], ["Al", "2i", 0.4582, 0.397, 0.8165]], "relaxed_in": "r²SCAN", "starting_structure": "a calculated one from the Materials Project"}, "values": {"filled_shells": {"Er 5d": {"electrons_per_atom": 2.4, "centre_eV": -2.63, "lower_mark_eV": -6.7, "upper_mark_eV": -0.5}, "Pt 5d": {"electrons_per_atom": 9.0, "centre_eV": -4.63, "lower_mark_eV": -6.1, "upper_mark_eV": -2.8}, "Al 3p": {"electrons_per_atom": 2.2, "centre_eV": -3.86, "lower_mark_eV": -8.1, "upper_mark_eV": -0.8}}, "states_at_the_fermi_level_per_eV_per_atom": 0.19, "mean_states_per_eV_per_atom_in_ranges_from_the_fermi_level": {"−1.5 to 0 eV": 0.38, "−0.3 to 0 eV": 0.21, "0 to 0.3 eV": 0.15, "0 to 1.5 eV": 0.18}, "shares_at_the_fermi_level_percent": {"Al 3p": 50, "Er 5d": 22, "Pt 5d": 11, "the rest": 16}, "states_at_the_fermi_level_per_eV_per_atom_of_its_element": {"Er 5d": 0.39, "Pt 5d": 0.089, "Al 3p": 0.14}}, "ground_state": {"method": "r²SCAN", "program": "our DFT code", "energy_above_hull_meV_per_atom": 0, "magnetic_order_without_4f_moments": "none"}, "notes_on_the_results": {"notes": ["Within 1.5 eV of the Fermi level the density of states, per eV and atom and averaged over about 0.1 eV, is highest (0.54) at −0.95 eV. Within 1.5 eV of the Fermi level it is lowest (0.060) at +0.90 eV."]}, "run_times": {"this_property": ["Our DFT code, r²SCAN single point with density of states (37 atoms, 108 k-points, 550-point k-mesh for the density of states): 15 min on 16 vCPUs (AMD EPYC)."]}}